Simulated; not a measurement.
{"material": "amorphous SiO₂/largely crystalline HfO₂ with an oxide layer of 50% Be and 50% La, at 3.6×10¹⁴ cations/cm²", "family": "thinner and thicker dipole layers between amorphous silica and largely crystalline hafnia", "design": {"dopant": "La", "codopant": "Be", "share": 50, "cations": 4}, "added_cations_1e14_per_cm2": {"Be": 1.81, "La": 1.81}, "method": "Learned potentials made this structure. NEP89 quenched the two films, and PET-MAD relaxed them, and then, with every mass set to 25 u, melted the middle of the stack at 5000 K, held it at 3200 K for 4.5 ps, cooled it to 1400 K in 9 ps and then to 100 K, and relaxed it. r²SCAN at 500 eV (PAW, Γ point, dipole correction) then relaxed it for up to 12 steps, towards 0.12 eV/Å. Atoms tagged 0 stayed where the potentials put them, and those tagged 2 moved as one body. The undoped stacks' and crystalline oxides' values were calculated beforehand in the DFT code, with the same PAW files. A threshold shift is the vacuum step of a blank, which is the same stack with a layer of HfO₂, less this stack's. The blank's layer has as many cations as this one. What HSE06 adds to the blank is taken from a blank with eight. No cell was tested for whether bonds still join the silica to the hafnia.", "check_against_measurements": "At this dose the method failed its check. With La, Al and Y, mean shifts from the blank were 0.165 V off, where predicting no shift gives 0.166, though the three came out in the measured order. From the stack with no layer, which wasn't the check's zero, they were 0.05 V off. The measured values were interpolated or scaled from other doses, and the other elements and quantities are unchecked at this one. No measured shift was compared for Be. Measured with La alone, in other stacks: −55 mV for each 10¹⁴/cm² (Suarez-Segovia et al., IEEE Electron Device Letters), and −0.35 V from a cap of unknown dose (Sato et al., VLSI Symposium 2008).", "limits": "There is no silicon channel, gate metal or fixed charge, and the layer was put at the interface by hand. The potentials have no explicit long-range electrostatics. PET-MAD's energies favour large dipoles more than r²SCAN's do, so it probably exaggerates differences between layers. The slab's free faces can set its gap. The melt's height is fixed by an assumed volume for each oxide, which the added thickness mostly repeats.", "note": "This is one small glass. Its step scatters from glass to glass by 0.6 to 1.2 V, depending on the layer, so only the mean of many is a prediction. A state's shares are as the DFT code divides it among the atoms, and another division would give other shares.", "zero_of_the_shifts": "The blank only adds HfO₂ to HfO₂, which should shift nothing, yet its vacuum step lies 0.21 ± 0.05 V from that of the stack with no layer, for an unknown cause. So the zero of these shifts is unsure by about that much, and those from the blank were mostly more negative than the measured ones.", "threshold_shift_of_all_cells_V": {"mean": -0.301, "standard_error": 0.077, "cells": 127, "mean_from_the_stack_with_no_layer": -0.089}, "r2SCAN": {"vacuum_step_hafnia_less_silica_eV": -0.719, "slab_gap_eV": 4.077, "highest_filled_state_shares": {"O": 0.96, "Si": 0.0, "Hf": 0.04, "La": 0.0, "Be": 0.0}, "lowest_empty_state_shares": {"O": 0.4, "Si": 0.0, "Hf": 0.59, "La": 0.01, "Be": 0.0}, "threshold_shift_V": -0.201, "largest_force_left_eV_per_angstrom": 0.095, "dopants": {"Be": {"effective_coordination_number": 3.24, "oxygen_bond_angstrom": 1.582, "share_of_its_oxygens_on_Si": 0.43, "share_of_its_oxygens_on_Hf": 0.71}, "La": {"effective_coordination_number": 6.21, "oxygen_bond_angstrom": 2.495, "share_of_its_oxygens_on_Si": 0.19, "share_of_its_oxygens_on_Hf": 0.94}}, "Si_O_Si_bridges": 43, "oxygens_on_one_Si": 10, "O_O_bonds": 0}, "structure_from_the_learned_potentials": {"cell_angstrom": [10.5, 10.5, 28.0], "elements": "O Si O Si O O O O O O Si O Si O O O O Si O Si O O O Si O O Si O O O O Si Si Si O O Si O Si O O O O O O O Si Si Si O Si O Si Si O Si O O O O Si O Si Si O O O O O O Si O O Hf O O Hf Hf Hf Hf O Hf O O Hf O Hf Hf Hf Hf O Hf O O O Hf O O Hf Hf O O O O O O O O O O O Hf Hf O O O O O Hf O Hf Hf O Hf Hf O O O Hf O O O O O O O Hf O O O O O O O La O Be O La O Be O O", "tags": "011100111010010010100100011001100000111000110001110100000111101111111011211212222112122221111221122112222122121211212221211211122221121111121211111111111", "positions_angstrom": [[3.092, 1.121, 7.809], [10.175, 9.301, 12.747], [5.264, 5.514, 10.181], [7.474, 9.995, 11.183], [2.183, 6.984, 6.017], [3.866, 6.94, 8.058], [1.919, 2.378, 9.577], [1.142, 9.299, 12.071], [1.503, 1.353, 11.93], [9.058, 6.115, 8.727], [2.123, 10.423, 11.458], [5.565, 9.463, 7.65], [1.804, 0.98, 8.774], [10.441, 6.55, 10.888], [3.583, 2.873, 5.995], [0.832, 9.074, 6.656], [8.031, 3.732, 10.706], [8.568, 6.41, 7.216], [1.947, 10.28, 9.842], [7.041, 9.083, 8.212], [3.903, 4.361, 8.292], [10.147, 7.717, 13.297], [1.005, 6.893, 8.329], [4.42, 4.039, 6.777], [9.868, 6.897, 6.327], [6.276, 9.404, 12.095], [4.829, 4.117, 16.65], [9.535, 0.22, 5.648], [8.294, 2.97, 8.277], [10.021, 2.25, 10.48], [7.347, 1.134, 11.142], [8.001, 0.454, 6.181], [0.483, 0.132, 6.383], [3.167, 1.306, 6.203], [6.786, 10.088, 5.443], [8.024, 4.979, 6.594], [2.489, 5.207, 11.722], [6.405, 5.801, 12.668], [4.949, 10.006, 12.804], [7.524, 7.674, 7.458], [7.779, 2.079, 6.002], [0.487, 0.898, 7.829], [7.222, 9.17, 9.804], [7.761, 7.968, 14.544], [7.997, 10.326, 7.71], [5.934, 3.531, 6.984], [3.774, 6.914, 6.414], [9.189, 3.376, 9.601], [1.073, 2.562, 10.929], [3.69, 10.211, 11.8], [7.532, 3.424, 6.926], [3.944, 4.942, 12.308], [3.947, 5.738, 9.165], [5.308, 9.598, 6.053], [4.627, 8.132, 5.702], [0.841, 7.464, 6.805], [4.285, 0.281, 5.636], [8.288, 2.64, 13.189], [8.955, 9.615, 11.744], [10.079, 10.08, 14.154], [7.493, 2.637, 11.797], [4.343, 5.45, 5.95], [0.028, 6.025, 9.357], [5.449, 4.949, 11.733], [10.498, 4.37, 9.358], [1.738, 6.267, 12.686], [1.502, 3.924, 11.665], [2.674, 5.795, 10.195], [9.059, 2.796, 16.452], [1.712, 0.873, 5.571], [0.109, 6.324, 12.508], [6.258, 7.265, 16.415], [3.681, 3.117, 20.551], [8.517, 10.111, 18.462], [5.9, 3.254, 12.014], [8.882, 8.363, 22.505], [2.939, 8.871, 15.194], [10.178, 3.112, 22.133], [2.267, 8.364, 21.032], [4.93, 3.112, 22.135], [6.402, 10.112, 20.743], [2.467, 2.207, 14.97], [7.616, 8.229, 18.937], [8.931, 6.612, 20.547], [1.132, 10.065, 17.96], [8.881, 1.365, 22.505], [10.178, 6.612, 22.133], [10.18, 10.111, 22.134], [7.515, 1.362, 21.03], [9.345, 3.682, 14.568], [1.638, 5.559, 18.542], [6.376, 6.766, 18.298], [3.844, 9.845, 16.591], [8.93, 10.111, 20.548], [3.632, 8.365, 22.509], [9.51, 8.231, 15.467], [2.407, 8.553, 18.825], [3.632, 4.869, 22.509], [2.266, 4.866, 21.034], [3.19, 6.755, 18.048], [1.158, 1.038, 16.34], [0.823, 4.863, 22.555], [3.632, 1.366, 22.508], [8.882, 4.864, 22.506], [1.153, 6.614, 20.744], [9.821, 6.76, 16.712], [8.932, 3.113, 20.547], [6.075, 8.362, 22.553], [10.227, 8.658, 18.566], [6.404, 3.112, 20.744], [4.577, 8.903, 13.962], [4.93, 10.112, 22.134], [6.657, 6.151, 14.67], [6.168, 10.273, 17.844], [6.074, 1.362, 22.556], [2.558, 0.863, 18.762], [1.153, 3.113, 20.746], [1.153, 10.114, 20.745], [7.516, 4.862, 21.03], [8.591, 9.674, 16.488], [2.265, 1.364, 21.034], [10.24, 6.442, 18.602], [0.833, 3.326, 14.976], [7.515, 8.363, 21.03], [4.341, 9.964, 18.548], [2.95, 7.145, 16.175], [5.479, 0.868, 13.51], [3.681, 10.114, 20.55], [4.929, 6.612, 22.133], [6.402, 6.612, 20.743], [3.682, 6.615, 20.549], [7.266, 5.048, 18.888], [3.445, 3.208, 16.487], [0.824, 8.363, 22.557], [7.716, 1.478, 18.924], [10.199, 0.829, 18.456], [7.886, 3.269, 18.004], [8.06, 5.008, 15.254], [4.645, 5.328, 17.824], [0.824, 1.362, 22.557], [2.262, 0.158, 14.351], [6.074, 4.861, 22.555], [4.816, 7.985, 18.657], [0.984, 9.065, 15.987], [6.388, 9.672, 15.665], [9.696, 4.529, 18.377], [0.846, 0.004, 15.134], [3.635, 2.667, 13.546], [0.764, 2.941, 17.719], [6.098, 3.217, 17.118], [4.969, 2.284, 13.087], [5.197, 4.909, 15.288], [9.853, 5.12, 13.185]]}, "structure_after_r2SCAN": {"cell_angstrom": [10.5, 10.5, 28.0], "elements": "O Si O Si O O O O O O Si O Si O O O O Si O Si O O O Si O O Si O O O O Si Si Si O O Si O Si O O O O O O O Si Si Si O Si O Si Si O Si O O O O Si O Si Si O O O O O O Si O O Hf O O Hf Hf Hf Hf O Hf O O Hf O Hf Hf Hf Hf O Hf O O O Hf O O Hf Hf O O O O O O O O O O O Hf Hf O O O O O Hf O Hf Hf O Hf Hf O O O Hf O O O O O O O Hf O O O O O O O La O Be O La O Be O O", "tags": "011100111010010010100100011001100000111000110001110100000111101111111011211212222112122221111221122112222122121211212221211211122221121111121211111111111", "positions_angstrom": [[3.092, 1.121, 7.809], [10.041, 9.291, 12.702], [5.251, 5.519, 10.16], [7.352, 9.992, 11.166], [2.183, 6.984, 6.017], [3.866, 6.94, 8.058], [1.906, 2.373, 9.58], [1.0, 9.28, 12.01], [1.415, 1.344, 11.906], [9.058, 6.115, 8.727], [1.998, 10.403, 11.433], [5.565, 9.463, 7.65], [1.804, 0.98, 8.774], [10.404, 6.573, 10.87], [3.583, 2.873, 5.995], [0.832, 9.074, 6.656], [7.961, 3.717, 10.688], [8.568, 6.41, 7.216], [1.869, 10.262, 9.813], [7.041, 9.083, 8.212], [3.903, 4.361, 8.292], [10.029, 7.715, 13.268], [1.005, 6.893, 8.329], [4.42, 4.039, 6.777], [9.868, 6.897, 6.327], [6.139, 9.403, 12.056], [4.601, 4.176, 16.522], [9.535, 0.22, 5.648], [8.294, 2.97, 8.277], [9.982, 2.261, 10.476], [7.226, 1.128, 11.093], [8.001, 0.454, 6.181], [0.483, 0.132, 6.383], [3.167, 1.306, 6.203], [6.786, 10.088, 5.443], [8.024, 4.979, 6.594], [2.439, 5.226, 11.713], [6.373, 5.801, 12.606], [4.799, 9.991, 12.749], [7.524, 7.674, 7.458], [7.779, 2.079, 6.002], [0.487, 0.898, 7.829], [7.15, 9.152, 9.795], [7.585, 8.007, 14.455], [7.997, 10.326, 7.71], [5.934, 3.531, 6.984], [3.774, 6.914, 6.414], [9.153, 3.388, 9.613], [1.035, 2.574, 10.915], [3.567, 10.178, 11.726], [7.532, 3.424, 6.926], [3.898, 4.991, 12.297], [3.947, 5.738, 9.165], [5.308, 9.598, 6.053], [4.627, 8.132, 5.702], [0.841, 7.464, 6.805], [4.285, 0.281, 5.636], [8.129, 2.617, 13.162], [8.829, 9.599, 11.699], [9.917, 10.12, 14.066], [7.369, 2.626, 11.755], [4.343, 5.45, 5.95], [0.024, 6.028, 9.356], [5.394, 4.95, 11.709], [10.475, 4.372, 9.367], [1.66, 6.273, 12.676], [1.464, 3.935, 11.644], [2.652, 5.79, 10.176], [8.85, 2.864, 16.381], [1.712, 0.873, 5.571], [0.028, 6.326, 12.488], [6.008, 7.334, 16.306], [3.315, 3.17, 20.421], [8.206, 10.17, 18.346], [5.786, 3.251, 11.969], [8.515, 8.416, 22.375], [2.721, 8.852, 15.115], [9.812, 3.165, 22.003], [1.901, 8.418, 20.902], [4.564, 3.166, 22.005], [6.036, 10.166, 20.613], [2.259, 2.222, 14.862], [7.291, 8.285, 18.817], [8.564, 6.664, 20.417], [0.828, 10.111, 17.861], [8.515, 1.418, 22.375], [9.812, 6.665, 22.003], [9.813, 10.164, 22.004], [7.149, 1.415, 20.9], [9.158, 3.708, 14.51], [1.364, 5.562, 18.483], [6.075, 6.82, 18.178], [3.597, 9.852, 16.501], [8.564, 10.164, 20.418], [3.266, 8.418, 22.378], [9.307, 8.278, 15.416], [2.085, 8.589, 18.709], [3.266, 4.922, 22.379], [1.9, 4.918, 20.904], [2.898, 6.78, 17.984], [0.939, 1.068, 16.229], [0.456, 4.916, 22.425], [3.266, 1.419, 22.378], [8.516, 4.917, 22.376], [0.787, 6.667, 20.614], [9.56, 6.792, 16.644], [8.566, 3.166, 20.417], [5.709, 8.415, 22.423], [9.909, 8.708, 18.458], [6.037, 3.165, 20.614], [4.389, 8.895, 13.894], [4.563, 10.165, 22.004], [6.488, 6.202, 14.598], [5.899, 10.303, 17.737], [5.708, 1.415, 22.426], [2.221, 0.936, 18.656], [0.786, 3.166, 20.616], [0.787, 10.168, 20.615], [7.15, 4.915, 20.9], [8.357, 9.738, 16.375], [1.899, 1.417, 20.904], [9.945, 6.471, 18.542], [0.637, 3.355, 14.881], [7.149, 8.416, 20.9], [4.072, 10.006, 18.448], [2.677, 7.145, 16.104], [5.309, 0.865, 13.447], [3.315, 10.167, 20.42], [4.563, 6.665, 22.003], [6.036, 6.665, 20.613], [3.315, 6.668, 20.419], [6.973, 5.107, 18.767], [3.238, 3.24, 16.353], [0.458, 8.416, 22.427], [7.397, 1.533, 18.8], [9.901, 0.885, 18.338], [7.645, 3.331, 17.925], [7.889, 5.068, 15.168], [4.371, 5.376, 17.7], [0.458, 1.415, 22.427], [2.084, 0.15, 14.271], [5.708, 4.914, 22.425], [4.512, 8.031, 18.558], [0.77, 9.087, 15.899], [6.162, 9.716, 15.559], [9.427, 4.571, 18.316], [0.671, 0.011, 15.046], [3.466, 2.671, 13.459], [0.543, 2.972, 17.636], [5.877, 3.287, 16.991], [4.809, 2.287, 13.029], [4.993, 4.974, 15.17], [9.751, 5.117, 13.122]]}, "run_times": ["melt and quench of 2 cells with the learned potential PET-MAD, 64 runs (153 atoms): 1,815 to 4,744 s each on 4 vCPUs (AMD EPYC, Intel Xeon).", "r²SCAN relaxation, 127 runs (153 atoms): 96 to 649 s each on 16 vCPUs (AMD EPYC, Intel Xeon).", "HSE06 single point, 4 runs (153 atoms): 370 to 755 s each on 16 vCPUs (AMD EPYC, Intel Xeon)."]}